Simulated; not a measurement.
{"formula": "ZnMoN2", "space_group": "P6_3/mmc", "property": "lattice thermal conductivity", "of": {"temperature_K": 300}, "method": {"name": "the phonons' Boltzmann equation with three-phonon, four-phonon and isotope scattering, and wave-like tunnelling between branches, on forces from r²SCAN", "program": "The DFT code, phono3py 4.13 and FourPhonon 1.3, with our own scripts for the force constants", "known_error": "In our test of r²SCAN near 300 K on 44 crystals that are bonded in three dimensions, it lay typically 13% above single crystals' measured values and 50% above polycrystals', and one in ten was off by a factor of 2."}, "notes": ["The crystal is taken as perfectly ordered, and any mixing of its elements on one kind of site, as in a solid solution, would usually lower the conductivity, and greatly if their masses differ widely.", "The conductivity is a mean over directions, for the perfect lattice as it is at 0 K, whether or not that survives to this temperature.", "The force constants were fitted to the forces in 78 randomly displaced supercells, with Born charges found by perturbation theory with r²SCAN.", "The strongest bonds set the cubic forces' share, which says little of a loosely held atom.", "The carriers' medians are weighted by the heat that each mode carries, and that of the free path needn't be the product of the other two. These medians follow whichever modes still carry the heat, so more scattering can raise them.", "The carriers' speed along a direction is only its part that way, and the figures that name no direction are of the mean.", "Branches are counted from the lowest at each wavevector.", "The phonons' mesh has 1,445 wavevectors, and a listed mode's share of the heat is that of all its equivalent wavevectors together. The modes nearest Γ also stand for the longer waves that the mesh misses, so their shares, and those of the lowest frequencies, depend on the mesh.", "Tunnelling between branches is in the conductivity, and is left out of the shares of the heat and of the medians.", "The grains' walls are taken to scatter every phonon. The values by axis within one grain have the bulk crystal's tunnelling.", "Wavevectors q are in the reciprocal axes of the conventional cell."], "caution": "The crystal's structure or ground state is in some doubt; see the notes after the results.", "structure": {"cell": {"a": 2.905, "c": 10.694}, "sites": [["Zn", "2a", 0, 0, 0], ["Mo", "2c", "1/3", "2/3", 0.25], ["N", "4f", "1/3", "2/3", 0.6294]], "relaxed_in": "r²SCAN", "starting_structure": "a calculated one from the Open Quantum Materials Database"}, "values": {"conductivity_W_per_m_K": 15, "conductivity_by_axis_W_per_m_K": {"a": 19, "b": 19, "c": 6.1}, "isotopically_pure_conductivity_W_per_m_K": 16, "conductivity_in_100_nm_grains_W_per_m_K": 12, "conductivity_by_axis_within_one_100_nm_grain_W_per_m_K": {"a": 16, "b": 16, "c": 4.2}, "frequency_below_which_heat_is_carried_in_100_nm_grains_cm-1": {"50%": 182, "90%": 304}, "percent_of_heat_by_the_lowest_three_branches_in_100_nm_grains": 23, "lattice_thermal_diffusivity_mm2_per_s": 4.6, "isochoric_heat_capacity_MJ_per_m3_K": 3.17, "heat_carriers": {"median_free_path_nm": 14, "median_speed_km_per_s": 3.8, "median_lifetime_ps": 3.2, "percent_of_heat_capacity_that_carries_half_the_heat": 6.4}, "heat_carriers_along_the_best_direction": {"median_speed_km_per_s": 3.0, "median_lifetime_ps": 3.1, "percent_of_heat_capacity_that_carries_half_the_heat": 4.4}, "heat_carriers_along_the_worst_direction": {"median_speed_km_per_s": 3.4, "median_lifetime_ps": 6.4, "percent_of_heat_capacity_that_carries_half_the_heat": 0.27}, "frequency_below_which_heat_is_carried_cm-1": {"50%": 164, "90%": 294}, "percent_of_heat_by_frequency_cm-1": {"0 to 50": 7, "50 to 100": 15, "100 to 150": 19, "150 to 200": 23, "200 to 250": 14, "250 to 300": 12, "300 to 350": 5, "over 350": 4}, "percent_of_heat_by_branch": {"1": 6, "2": 9, "3": 15, "4": 5, "5": 7, "6": 5, "7 to 24": 54}, "modes_that_carry_the_most_heat": [{"branch": 3, "at": "q = (1/17, 0, 0)", "equivalent_wavevectors": 6, "frequency_cm-1": 62, "speed_km_per_s": 7.6, "lifetime_ps": 27, "percent_of_heat": 4.5}, {"branch": 2, "at": "q = (1/17, 0, 1/5)", "equivalent_wavevectors": 12, "frequency_cm-1": 46, "speed_km_per_s": 4.8, "lifetime_ps": 27, "percent_of_heat": 2.9}, {"branch": 3, "at": "q = (1/17, 0, 1/5)", "equivalent_wavevectors": 12, "frequency_cm-1": 70, "speed_km_per_s": 6.8, "lifetime_ps": 7.9, "percent_of_heat": 1.8}, {"branch": 3, "at": "q = (0, 0, 1/5)", "equivalent_wavevectors": 2, "frequency_cm-1": 49, "speed_km_per_s": 7.7, "lifetime_ps": 35, "percent_of_heat": 1.7}, {"branch": 2, "at": "q = (1/17, 0, 0)", "equivalent_wavevectors": 6, "frequency_cm-1": 35, "speed_km_per_s": 4.2, "lifetime_ps": 24, "percent_of_heat": 1.2}, {"branch": 3, "at": "q = (1/17, 0, 2/5)", "equivalent_wavevectors": 12, "frequency_cm-1": 63, "speed_km_per_s": 4.9, "lifetime_ps": 11, "percent_of_heat": 1.0}, {"branch": 10, "at": "q = (2/17, 1/17, 2/5)", "equivalent_wavevectors": 24, "frequency_cm-1": 193, "speed_km_per_s": 5.8, "lifetime_ps": 3.2, "percent_of_heat": 0.8}, {"branch": 9, "at": "q = (2/17, 1/17, 2/5)", "equivalent_wavevectors": 24, "frequency_cm-1": 191, "speed_km_per_s": 5.7, "lifetime_ps": 3.0, "percent_of_heat": 0.7}], "heat_capacity_weighted_anharmonic_linewidth_percent_of_frequency": 1.3, "cubic_forces_at_classical_thermal_displacements_percent_of_harmonic": 11, "four_phonon_percent_of_heat_carrying_phonons_scattering": 15, "tunnelling_percent_of_conductivity": 1}, "ground_state": {"method": "r²SCAN", "program": "dft", "energy_above_hull_meV_per_atom": 22, "magnetic_order": "none"}, "notes_on_the_results": {"notes": ["The conductivity would be 26% higher without four-phonon scattering, and 11% lower in the relaxation-time approximation.", "Our own correction for the longest sound waves, which phono3py's mesh samples poorly, gives 5% of the conductivity.", "By the fitted force constants, the lowest optical mode at Γ is 72 cm⁻¹, moving the atoms mostly perpendicular to c, with 78% of its kinetic energy on Mo and 22% on N; and the lowest mode of the waves that double the cell, at A, is 43 cm⁻¹, moving the atoms mostly perpendicular to c, with 51% of its kinetic energy on Mo, 34% on Zn and 15% on N.", "A separate calculation of its harmonic spectrum, by frozen waves, found no imaginary mode at its own wavevectors.", "The remaining notes are on the crystal's structure and ground state.", "Another structure of this formula, one from the Materials Project in space group P6_3mc, lies 15 meV per atom below the crystal.", "In r²SCAN, a gap as narrow as this crystal's is often half the real one, or less."]}, "run_times": {"this_property": ["Drawing of randomly displaced supercells: 1 s on 4 vCPUs (Intel Xeon).", "r²SCAN single point, 82 runs: from 9 s (24 atoms, 75 k-points) to 54 s (40 atoms, 140 k-points) on 16 vCPUs (AMD EPYC), summing to 28 min.", "r²SCAN DFPT permittivity and Born charges with their ground state (8 atoms, 243 k-points, further k-points of its own for the field's response): 17 s on 4 vCPUs (AMD EPYC).", "phono3py and FourPhonon, phonon Boltzmann transport with three-phonon scattering and randomly sampled four-phonon processes, after a fit of force constants to given forces (8 atoms, 1,445 three-phonon q-points): 5.4 min on 16 vCPUs (AMD EPYC).", "Together these used 9.0 vCPU-hours."]}}